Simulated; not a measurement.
{"formula": "Zn8Al", "space_group": "I4/mmm", "property": "relaxed structure and formation energy", "method": {"name": "r²SCAN", "program": "dft", "known_error": "On alloys and other crystals with few anions or none in our tests, it missed measured formation enthalpies by 0.05 eV per atom and volumes by 1.5% on average. Its competing phases and elements may have used any of our builds. Put on one zero, their energies agreed within 0.13 meV per atom in nine of ten, but about one magnetic run in fifty ended in another state."}, "notes": ["A learned potential took the relaxation's first steps, and DFT finished it. No distortion of lower symmetry was looked for, except any that an order of spins or orbitals brings, so the crystal may be unstable against one.", "The hull is built from a list of measured and predicted phases of these elements, in the same method. Most of those were relaxed by a learned potential and then loosely by DFT, which in a few left the potential's cell as it was.", "The states at the Fermi level are averaged over about 0.1 eV.", "A label such as Zn1 counts that element's sites, in the structure's order.", "The formation energy is relative to hcp Zn and fcc Al.", "Our list of phases has no other structure of this formula, so none was compared."], "structure": {"cell": {"a": 8.231, "c": 3.875}, "sites": [["Zn", "8h", 0.3324, 0.3324, 0], ["Zn", "8i", 0.3343, 0, 0], ["Al", "2a", 0, 0, 0]], "relaxed_in": "r²SCAN", "before_relaxation": {"source": "a calculated one from the Alexandria database", "space_group": "I4/mmm", "cell": {"a": 8.415, "c": 3.894}, "sites": [["Zn", "8h", 0.3326, 0.3326, 0], ["Zn", "8i", 0.3337, 0, 0], ["Al", "2a", 0, 0, 0]]}}, "values": {"formation_energy_eV_per_atom": 0.034, "energy_above_hull_meV_per_atom": 34, "cohesive_energy_eV_per_atom": 1.67, "band_gap_eV": 0.0, "states_at_fermi_level_per_eV_per_atom": 0.28, "unenhanced_sommerfeld_coefficient_mJ_per_K2_per_mol_of_atoms": 0.65, "density_g_per_cm3": 6.96, "volume_Å3_per_atom": 14.58, "magnetic_order": "none", "dimensions_of_bonding": 3, "is_polar": false, "nearest_neighbours_Å": {"Zn–Zn": 2.73, "Zn–Al": 2.75}, "neighbours": {"Zn1": "10 Zn at 2.73 to 2.76 Å and 2 Al at 2.75 Å [cuboctahedron]", "Zn2": "11 Zn (5 at 2.73, 2 at 2.74 and 4 at 2.75 Å) and 1 Al at 2.75 Å [cuboctahedron]", "Al": "12 Zn at 2.75 Å [cuboctahedron]"}, "shortest_distances_of_other_pairs_Å": {"Al–Al": 3.87}, "lowest_mixture_of_other_formulas": [{"formula": "Zn", "share_of_atoms": 0.889}, {"formula": "Al", "share_of_atoms": 0.111}], "energy_above_that_mixture_meV_per_atom": 34}, "notes_on_the_results": {"notes": ["The relaxed crystal is itself among the listed phases, one from Alexandria.", "No lower state came from starting with parallel spins."]}, "run_times": {"relaxation_and_ground_state": ["The learned potential PET-MAD, first guess at the structure, which DFT may not use (9 atoms): 13 s on 4 vCPUs (AMD EPYC).", "r²SCAN single point, 5 runs (9 atoms): from 7 s (81 k-points, spin-polarised) to 13 s (648 k-points) on 4 vCPUs (AMD EPYC), summing to 50 s.", "r²SCAN relaxation (9 atoms, 320 k-points, 6 steps): 15 s on 4 vCPUs (AMD EPYC).", "r²SCAN relaxation (9 atoms, 648 k-points, 5 steps): 9 s on 16 vCPUs (AMD EPYC).", "r²SCAN single point with band energies (9 atoms, 320 k-points, bands at 159 k-points): 17 s on 4 vCPUs (AMD EPYC).", "Together these used 8.7 vCPU-minutes."]}}